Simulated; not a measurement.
{"property": "capture of carriers at a defect's level", "host": "wurtzite GaN", "formula": "GaN", "space_group": "P6_3mc", "defect": "Fe on a site of Ga next to an interstitial F", "symbol": "Fe_Ga–F_i", "level": "(+1/0)", "method": "Every value is calculated by DFT, and not measured, in our plane-wave PAW DFT code. Each is under its method's name: the screened hybrid HSE06; DD-r²SCAN, which is r²SCAN with a share of 1/ε∞ = 0.184 of unscreened exact exchange; the middle-range hybrid HISS; or plain r²SCAN, whose gap is too narrow. The cell has 156 sites, on r²SCAN's lattice, with one mean-value k-point and smooth cutoffs centred on 510 eV (HSE06 and HISS) and 570 eV (DD-r²SCAN and r²SCAN). Each charge's start came from a search of many sites, shapes and spins in r²SCAN and HSE06, on an earlier build. HSE06 relaxed those starts. To find two states that a downhill path joins, one charge's structure is then given the other charge and relaxed. Each method relaxed both states at those spins, and followed each along the line through the minima, with closed shells kept unpolarised. Lower electronic states were searched for at both minima's structures, and not at the other points. The points take a looser SCF tolerance than the default, which moved a test's energy by under 0.2 meV. Where the carrier leaves its orbital on the defect, the difference of the two curves is extended as a straight line. Levels have Kumagai and Oba's correction (Phys. Rev. B 89, 195205), and count from that method's own band edges. The ions beyond the cell are added, as a second vibration that a point charge displaces, to the relaxation energies, Huang–Rhys factors, light, barriers and cross-sections. Cross-sections follow Alkauskas, Yan and Van de Walle (Phys. Rev. B 90, 075202), on each method's anharmonic curves. All take HSE06's electron–phonon coupling with the bands within 26 meV of the edge, uncorrected for the cell's charge, and a point charge's Sommerfeld factor at HSE06's harmonic mean mass. That analysis is by our own code. There is no spin–orbit coupling, dispersion term, vibrational entropy or narrowing of the gap by vibrations.", "lab_check": {"result": "This kind missed most of the marks that were set before it was compared with measurements. Only its levels passed. The figures are HSE06's, mostly for Si, Ge and GaN, and no gate oxide or silicon nitride was checked.", "levels": "Passed in HSE06 and DD-r²SCAN, and missed in the other two. 55 of 57 were found, and missed by 0.13 eV on average (10% of the gap), and by up to 0.67. DD-r²SCAN's missed by 0.13, HISS's by 0.18 and r²SCAN's by 0.28. Differences within a host missed by 0.14 eV, which is 90% of their mean size, though those over 0.2 eV had the right sign in 93% of pairs. The only three in oxides (Ga₂O₃ and ZnO) were all about 0.4 eV too shallow (34 to 71% of their depth). HSE06's gaps of GaN and AlN are 8% too narrow, and the other hybrids' 5 to 16% too wide. Oxides' gaps may be further off.", "relaxation_energies": "Missed. 20 were too large by 0.17 eV on average (53% of the measured mean), as an offset and not a factor, and the other hybrids' were larger still. In GaN about 0.07 eV of that comes from how the measured ones are defined. Changes within a host were good to 28%, and those over 0.1 eV had the right sign in 96% of pairs. Ten phonon energies were 37% too low, largely as they leave out the ions beyond the cell.", "light": "Missed. All 16 energies were too low, by 0.45 eV on average (17%; DD-r²SCAN's missed by 12% and HISS's by 11%) and by up to 1.3 in ZnO, though changes over 0.2 eV within a host all had the right sign. Ten widths in GaN were within 11% on average, but their order was unreliable.", "cross_sections": "Missed badly. 30 of 44 got a value. The 16 that release under three times their relaxation energy were off by a median factor of 10, and by up to 10⁵. The other 14 were off by a median factor of about 6,000, and by up to 10¹⁰ or more, nearly all too low, as were all 7 at attractive centres.", "barriers": "Missed. The cross-sections' own had a value for only 11, which missed by 0.02 eV on average, or as much as their size. Of the 16 classical barriers on the curves, 8 were under 0.1 eV, and the rest were 0.12 to 2.3 eV. So a high barrier or a small cross-section here doesn't show that the real capture is slow."}, "known_error": "A random sample, of 69 levels of 25 defects, was repeated in HSE06 in a cell about twice as large, at one k-point. In gaps over 2 eV the levels moved by 0.3% of the gap on average, the relaxation energies by 1.5% of their mean and the barriers by 5% of theirs. In narrower gaps those were 1.3%, 7% and 27%, the last mostly in a few cases. Cross-sections typically moved under twofold, but at worst by over 10⁵ (in Ge). By the later, fuller set of those repeats, about one in nine distances between the minima, and one in seven Huang–Rhys factors, moved by 10% or more. Searching 26 crossings in all coordinates changed their barriers by about 20% of their mean, and lowered 5 by over 0.1 eV. In a small cell, VASP's HSE06 repeated 172 sums of the two relaxation energies to 0.3% of their mean in the wider gaps, and to 0.5% in the narrower. In one more it ended in another electronic state, and was 55% higher. A barrier that rests on an extended curve is rough. Searching 61 defects again, with three times the random moves, found a lower state at 7 of their 183 stable charges (4%).", "definitions": "Q is the mass-weighted distance along the straight line from the higher charge's minimum (x = 0) to the lower's (x = 1). A charge's relaxation energy is its energy at the other's structure above its own minimum. Its phonon energy is from the cell's curvature along Q about that minimum, and its Huang–Rhys factor counts the phonons in its relaxation. A barrier on the curves is the least classical energy at which the two states meet, with the carrier at its band's edge. Tunnelling or a crossing off the line can make a real activation energy far lower, and a repulsive centre's field adds to it. Marcus's is (released − λ)²/4λ, for the mean relaxation energy λ, where the two are within twofold. A capture is inverted if it releases more than the final charge's relaxation energy. Light's energies are vertical ones, between the level and that band's edge. They're given where they lie in the gap and both charges keep the carrier on the defect, and don't show that it glows. A width is at half height, for a Gaussian. It takes one vibration along the line for all those in the cell, and so is narrower than they would give wherever soft and stiff ones both take part. A cross-section is for direct capture by many phonons alone, into one final structure, and is the coefficient over √(3kT/m), with the density-of-states mass. It leaves out capture through excited or hydrogen-like states, other vibrations, Auger capture and light, so a real one can be far larger. The carrier is taken to be in its band, though many oxides trap holes by themselves. A host's atom between the sites, with an empty site beside it, has sometimes just swung aside by about 1 Å, with its bonds whole. A small v is a vacancy.", "notes_with_values_in_HSE06_unless_they_name_another_method": ["Some of these results are doubtful; see the notes after them."], "band_gap_eV": {"HSE06": 3.21, "DD-r²SCAN": 3.69, "HISS": 4.06, "r²SCAN": 2.36}, "level_above_valence_band_eV": {"HSE06": 0.33, "DD-r²SCAN": 0.44, "HISS": 0.36, "r²SCAN": 0.25}, "distance_between_the_minima_u½Å": {"HSE06": 2.34, "DD-r²SCAN": 2.27, "HISS": 2.26, "r²SCAN": 3.13}, "longest_move_of_an_atom_Å": {"HSE06": 0.32, "DD-r²SCAN": 0.31, "HISS": 0.31, "r²SCAN": 0.34}, "part_of_each_relaxation_energy_from_ions_beyond_the_cell_eV": 0.14, "states": [{"charge": 1, "net_spin_μB": 3, "structure_in_HSE06": "One F lies between the sites, with 3 Ga at 1.88 to 2.29 Å and 1 N at 2.10 Å. Those two atoms are 3.49 Å apart. Of the host's other atoms, these have drawn apart: Ga–N from 1.95 to 3.18 Å.", "relaxation_is_a_rough_one_from_an_extended_curve_in": "HSE06, DD-r²SCAN and r²SCAN", "relaxation_energy_eV": {"HSE06": 0.66, "DD-r²SCAN": 0.63, "HISS": 0.7, "r²SCAN": 0.47}, "phonon_energy_meV": {"HSE06": 29, "DD-r²SCAN": 29, "HISS": 31, "r²SCAN": 21}, "Huang_Rhys_factor": {"HSE06": 19.0, "DD-r²SCAN": 18.0, "HISS": 20.0, "r²SCAN": 17.0}}, {"charge": 0, "net_spin_μB": 4, "structure_in_HSE06": "One Fe lies on a 4-fold site of Ga, with 4 N at 1.80 to 1.96 Å. Those two atoms are 3.69 Å apart. Of the host's other atoms, these have drawn apart: Ga–N from 1.95 to 2.88 Å.", "relaxation_energy_eV": {"HSE06": 0.77, "DD-r²SCAN": 0.77, "HISS": 0.89, "r²SCAN": 0.62}, "phonon_energy_meV": {"HSE06": 31, "DD-r²SCAN": 32, "HISS": 36, "r²SCAN": 21}, "Huang_Rhys_factor": {"HSE06": 22.0, "DD-r²SCAN": 21.0, "HISS": 22.0, "r²SCAN": 25.0}}], "electron_capture": {"reaction": "Fe_Ga–F_i(+1) + e⁻ → Fe_Ga–F_i(0)", "centre": "attractive", "energy_released_eV": {"HSE06": 2.89, "DD-r²SCAN": 3.25, "HISS": 3.7, "r²SCAN": 2.12}, "barrier_rests_on_an_extended_curve_in": "HSE06, DD-r²SCAN and HISS", "Marcus's_barrier_eV": {"HSE06": 1.65, "DD-r²SCAN": 2.31, "HISS": "over 2.5", "r²SCAN": 1.12}, "emitted_light_eV": {"HSE06": 2.11, "DD-r²SCAN": 2.48, "HISS": 2.81, "r²SCAN": 1.49}, "its_width_at_0_K_eV": {"HSE06": 0.43, "DD-r²SCAN": 0.44, "HISS": 0.47, "r²SCAN": 0.36}, "doubts_on_the_cross_section": "In HSE06 the capture releases over three times its relaxation energy, where one vibration gives far too little, and other routes usually take over. An attractive centre often captures much faster through its hydrogen-like states.", "direct_multiphonon_cross_section_at_300_K_cm²": {"HSE06": "under 1e-24", "DD-r²SCAN": "under 1e-24", "HISS": "under 1e-24"}, "in_HSE06": {"coupling_eV_per_u½Å": 0.027, "coupling_taken_at": "Fe_Ga–F_i(+1)", "Sommerfeld_factor_at_300_K": 7.4}}, "hole_capture": {"reaction": "Fe_Ga–F_i(0) + h⁺ → Fe_Ga–F_i(+1)", "centre": "neutral", "energy_released_eV": {"HSE06": 0.33, "DD-r²SCAN": 0.44, "HISS": 0.36, "r²SCAN": 0.25}, "barrier_rests_on_an_extended_curve_in": "DD-r²SCAN and r²SCAN", "barrier_on_the_curves_eV": {"HSE06": 0.05, "DD-r²SCAN": 0.02, "HISS": 0.05, "r²SCAN": 0.04}, "Marcus's_barrier_eV": {"HSE06": 0.05, "DD-r²SCAN": 0.02, "HISS": 0.06, "r²SCAN": 0.04}, "absorbed_light_that_frees_the_carrier_eV": {"HSE06": 1.1, "DD-r²SCAN": 1.21, "HISS": 1.24, "r²SCAN": 0.87}, "direct_multiphonon_cross_section_at_300_K_cm²": {"HSE06": 5.3e-15, "DD-r²SCAN": 1.8e-14, "HISS": 4.6e-15}, "its_range_among_the_hybrids_in_decades": 0.6, "in_HSE06": {"coupling_eV_per_u½Å": 0.044, "coupling_taken_at": "Fe_Ga–F_i(+1)", "Sommerfeld_factor_at_300_K": 1.0, "coefficient_at_300_K_cm³_per_s": 5.4e-08, "cross_section_cm²": {"150 K": 5e-15, "450 K": 5.4e-15}, "its_activation_energy_near_300_K_eV": 0.0}}, "agreement_between_methods": {"the_level_lies": {"in the gap's lower half": "HSE06, DD-r²SCAN, HISS and r²SCAN"}, "the_lower_barrier_on_the_curves_is": {"the hole's": "HSE06, DD-r²SCAN, HISS and r²SCAN"}, "the_electron's_capture_is": {"inverted": "HSE06, DD-r²SCAN, HISS and r²SCAN"}, "the_hole's_capture_is": {"not inverted": "HSE06, DD-r²SCAN, HISS and r²SCAN"}, "range_of_λ_among_the_hybrids_as_percent_of_its_mean": 12}, "atoms_in_HSE06": {"orbital_that_takes_the_carrier": "By Löwdin's projections at x = 0.5 and one k-point, which can make like atoms differ, it has 45% on N1 (mostly p), 17% on Fe1 (mostly d), 7% on N3 (mostly p) and 5% on N8 (mostly p), and 4% on the half of the atoms that is furthest from the defect.", "bonds_and_near_distances_that_change_most_Å_from_+1_to_0": ["Ga2–N1 2.124 → 1.978", "Ga3–N1 2.103 → 1.978", "N1–Fe1 1.681 → 1.796", "N3–Fe1 1.916 → 1.961", "N3–Ga4 1.980 → 1.940", "N4–Fe1 1.924 → 1.962"], "columns": "atom | place at x = 0, in Å from the defect's middle | move to x = 1, in Å | moments at x = 0 and 1, in μB | Bader charges likewise", "nearest_atoms": ["F1 | -0.01 -1.54 -0.82 | 0.01 -0.27 -0.17 | -0.05 -0.07 | -0.81 -0.81", "Fe1 | 0.01 1.54 0.82 | 0.00 -0.09 -0.09 | 3.23 3.80 | 1.56 1.58", "N1 | 0.02 -0.14 0.74 | -0.01 -0.19 -0.23 | -0.58 -0.34 | -0.92 -1.23", "Ga1 | 0.00 -0.54 -2.41 | 0.00 0.01 0.05 | 0.00 0.00 | 1.76 1.76", "N2 | 0.00 1.41 2.72 | 0.00 -0.04 -0.05 | 0.04 0.07 | -1.55 -1.62", "N3 | 1.59 2.27 0.03 | 0.03 0.04 -0.01 | 0.12 0.15 | -1.61 -1.67", "N4 | -1.58 2.28 0.02 | -0.03 0.03 -0.01 | 0.13 0.15 | -1.62 -1.67", "Ga2 | -1.67 -1.43 0.71 | 0.04 0.01 0.02 | 0.01 0.01 | 1.73 1.72", "N5 | -1.63 -3.25 0.04 | -0.02 -0.01 0.02 | 0.00 0.00 | -1.65 -1.65", "N6 | 1.63 -3.24 0.04 | 0.02 -0.01 0.02 | 0.00 0.00 | -1.65 -1.65", "N8 | -1.59 -1.41 2.65 | -0.02 -0.01 0.03 | -0.03 0.01 | -1.66 -1.69"]}, "curves_in_HSE06": {"columns": "x | Q in u½Å | the cell's energy in eV above its own minimum, of Fe_Ga–F_i(+1) | of Fe_Ga–F_i(0). Brackets mark a point that the curve leaves out, as one charge's electrons are changing their state there or before it, and a dash one that wasn't obtained.", "points": ["-2.17 | -5.08 | 2.582 | –", "-1.58 | -3.70 | 1.392 | (3.720)", "-1.03 | -2.42 | 0.600 | 2.374", "-0.51 | -1.19 | 0.145 | 1.370", "0.00 | 0.00 | 0.000 | 0.630", "0.25 | 0.58 | 0.034 | 0.359", "0.50 | 1.17 | 0.133 | 0.161", "0.75 | 1.75 | 0.291 | 0.040", "1.00 | 2.34 | (0.407) | 0.000", "1.47 | 3.43 | (0.626) | 0.141", "1.96 | 4.59 | (1.096) | 0.601", "2.46 | 5.76 | – | 1.406", "2.98 | 6.97 | – | 2.600"]}, "host_crystal": {"primitive_cell_Å": ["3.1839 0.0000 0.0000", "-1.5920 2.7574 0.0000", "0.0000 0.0000 5.1846"], "supercell_matrix": [[3, -1, 1], [-2, -3, 2], [1, -2, -2]], "nearest_image_Å": 12.6, "means_over_directions_in_r²SCAN": {"optical_permittivity": 5.43, "static_permittivity": 9.95, "mean_longitudinal_optical_phonon_meV": 91}, "masses_of_one_band_and_valley_in_HSE06": {"electron": {"density_of_states": 0.2, "harmonic_mean": 0.2}, "hole": {"density_of_states": 1.4, "harmonic_mean": 0.51}}}, "notes_on_the_results": {"notes_with_values_in_HSE06_unless_they_name_another_method": ["The search for starts, in HSE06 or r²SCAN, met a state well under its own lowest Fe_Ga–F_i(+1), at this charge or another, in which the host had rearranged further or another defect had formed. That state wasn't taken as a start.", "Fe_Ga–F_i(+1) has opposed moments, and may be a broken-symmetry stand-in for its true spin state.", "This Fe_Ga–F_i(0) lies 0.14 eV above the lowest that was found at that charge, and so is metastable. The level between the two charges' lowest states is at 0.18 eV from the valence band's edge.", "The search for starts, in HSE06 or r²SCAN, met a state well under its own lowest Fe_Ga–F_i(0), at this charge or another, in which the host had rearranged further or another defect had formed. That state wasn't taken as a start.", "Fe_Ga–F_i(0) has opposed moments, and may be a broken-symmetry stand-in for its true spin state.", "In the search for starts this pair at +1 lay above its separated parts at every Fermi level, so there it isn't bound, and would last only while they can't move.", "In r²SCAN an atom ended over 0.25 Å from its start, so the values are for another structure than HSE06's."]}, "run_times": ["HSE06 relaxation and search for lower electronic states in our DFT code, 4 runs (157 atoms): 41 to 54 s each on one H100.", "HSE06 in our DFT code: both charges' relaxations, the points of both curves, and the searches for lower electronic states (157 atoms): 331 s on one H100.", "HSE06 relaxation of the perfect supercell, and band edges in the primitive cell, in our DFT code (156 atoms): 16 s on one H200.", "HSE06 electron–phonon couplings with the band edges in our DFT code (157 atoms): 199 s on one H100.", "DD-r²SCAN in our DFT code: both charges' relaxations, the points of both curves, and the searches for lower electronic states (157 atoms): 416 s on one H100.", "DD-r²SCAN relaxation of the perfect supercell, and band edges in the primitive cell, in our DFT code (156 atoms): 23 s on one H200.", "HISS in our DFT code: both charges' relaxations, the points of both curves, and the searches for lower electronic states (157 atoms): 378 s on one H100.", "HISS relaxation of the perfect supercell, and band edges in the primitive cell, in our DFT code (156 atoms): 27 s on one H200.", "r²SCAN in our DFT code: both charges' relaxations, the points of both curves, and the searches for lower electronic states (157 atoms): 1,799 s on 32 vCPUs (AMD EPYC 9755).", "r²SCAN relaxation of the perfect supercell, and band edges in the primitive cell, in our DFT code (156 atoms): 24 s on 32 vCPUs (AMD EPYC)."]}